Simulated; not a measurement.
{"formula": "Ti2AgN", "space_group": "R-3m", "property": "Bader charges", "method": {"name": "r²SCAN, with Bader's analysis of the density", "program": "our DFT code", "known_error": "In our tests on over 100 crystals, our DFT code's and VASP's mean charges of an element differed by 0.01 e in the median, and by about 0.3 e at most, in perchlorates, where our DFT code's match a calculation with all the electrons."}, "notes": ["A Bader charge is not an oxidation state: in a salt it's usually smaller, and in an alloy it also counts how the atoms share the space.", "Our own script averages the atoms' charges, and gives any maximum of the density on a bond between two like atoms of a non-metal or metalloid to those atoms.", "Electrons between the atoms, as in an electride, count as an atom's unless the density has a maximum there."], "values": {"mean_charges_e": {"Ti": 1.43, "Ag": -0.92, "N": -1.94}, "mean_basin_volumes_Å3": {"Ti": 10.3, "Ag": 22.3, "N": 11.4}}, "structure": {"cell": {"a": 3.01, "c": 20.764}, "sites": [["Ti", "6c", 0, 0, 0.2209], ["Ag", "3a", 0, 0, 0], ["N", "3b", 0, 0, 0.5]], "relaxed_in": "r²SCAN", "starting_structure": "a calculated one from the Alexandria database"}, "ground_state": {"method": "r²SCAN", "program": "our DFT code", "energy_above_hull_meV_per_atom": 77, "magnetic_order": "none"}, "run_times": {"this_property": ["Our DFT code, r²SCAN single point with Bader charges (4 atoms, 4,624 k-points): 27 s on 4 vCPUs (Intel Xeon)."]}}